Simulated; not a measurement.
{"formula": "Zn3O(SO4)2", "space_group": "P2_1/m", "property": "a calculation that gave no result", "of": {"calculation": "the vibrations' shifts with pressure"}, "method": {"name": "the vibrations' shifts with pressure, for the crystal as relaxed in r²SCAN", "program": "dft"}, "notes": ["The remaining notes are on the crystal's structure and ground state.", "The gap in r²SCAN is typically 20 to 30% too narrow, by our tests."], "caution": "Some of these results are doubtful; see the notes after them.", "structure": {"cell": {"a": 7.397, "b": 6.651, "c": 7.934, "beta": 117.83}, "sites": [["Zn", "2a", 0, 0, 0], ["Zn", "2e", 0.1662, 0.25, 0.7778], ["Zn", "2e", 0.3743, 0.25, 0.2572], ["S", "2e", 0.5556, 0.25, 0.7143], ["S", "2e", 0.8489, 0.25, 0.3], ["O", "2e", 0.1301, 0.25, 0.008], ["O", "2e", 0.3983, 0.25, 0.5135], ["O", "2e", 0.4529, 0.25, 0.8351], ["O", "2e", 0.6333, 0.25, 0.2556], ["O", "2e", 0.9775, 0.25, 0.506], ["O", "4f", 0.1085, 0.5698, 0.7869], ["O", "4f", 0.3108, 0.5703, 0.2422]], "relaxed_in": "r²SCAN", "starting_structure": "a measured one from the Crystallography Open Database"}, "ground_state": {"method": "r²SCAN", "program": "dft", "energy_above_hull_meV_per_atom": 6, "magnetic_order": "none"}, "notes_on_the_results": {"notes": ["No shifts with pressure are given, since the cell's shape doesn't follow smoothly."]}, "run_times": {"this_calculation": ["r²SCAN relaxation in a fixed cell, 9 runs (28 atoms, 120 k-points): from 15 s (1 step) to 72 s (11 steps) on 16 vCPUs (AMD EPYC), summing to 7.1 min."]}}